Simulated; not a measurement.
{"formula": "Cs2(UO2)2(SeO4)3", "space_group": "P-42_1m", "property": "band gap", "method": {"name": "HSE06, without phonons or spin–orbit coupling, but for the values that name the coupling", "program": "dft", "known_error": ""}, "notes": ["HSE06's band edges were sought on its k-mesh, at points where the ground state's bands lie at or near their edges, and where its own levels pointed to a narrower gap. So a place that symmetry doesn't fix is usually taken from those bands, and is only rough.", "The change that spin–orbit coupling makes to the gap is from HSE06 made self-consistent with it.", "HSE06's band edges weren't searched for again with the coupling, so its gap with that may really be narrower.", "Coordinates of k are in the reciprocal axes of the conventional cell."], "caution": "The crystal's structure or ground state is in some doubt; see the notes after the results.", "values": {"band_gap_eV": 4.53, "gap_type": "indirect, but nearly direct", "valence_top_at": "Z", "conduction_bottom_at": "near k = (0.33, 0.11, 0)", "least_direct_gap_eV": 4.54, "least_direct_gap_at": "Γ", "band_gap_with_spin_orbit_eV": 4.32, "gap_type_with_spin_orbit": "direct, or nearly so", "least_direct_gap_with_spin_orbit_eV": 4.32}, "structure": {"cell": {"a": 9.937, "c": 8.285}, "sites": [["Cs", "2a", 0, 0, 0], ["Cs", "2c", 0, 0.5, 0.1566], ["U", "4e", 0.1972, 0.6972, 0.6502], ["Se", "2b", 0, 0, 0.5], ["Se", "4e", 0.3306, 0.8306, 0.2516], ["O", "4e", 0.1155, 0.6155, 0.4883], ["O", "4e", 0.2302, 0.7302, 0.1578], ["O", "4e", 0.2786, 0.7786, 0.8143], ["O", "4e", 0.3183, 0.8183, 0.4497], ["O", "8f", 0.0101, 0.3003, 0.8001], ["O", "8f", 0.0829, 0.1005, 0.3787]], "relaxed_in": "r²SCAN", "starting_structure": "a measured one from the Crystallography Open Database"}, "ground_state": {"method": "r²SCAN", "program": "dft", "energy_above_hull_meV_per_atom": 0, "band_gap_eV": 2.74, "band_gap_with_spin_orbit_eV": 2.5, "magnetic_order": "none"}, "notes_on_the_results": {"notes": ["A uranyl group also absorbs light from about 2.5 eV (Skrodzki et al., 2018, Sci. Rep. 8, 11629), by an excitation within the group, which a band gap leaves out.", "The remaining notes are on the crystal's structure and ground state.", "The ground state's band edges weren't searched for again with spin–orbit coupling, so its gap with that may be too wide."]}, "run_times": {"this_property": ["HSE06 single point with band energies (46 atoms, 3×3×3 k-mesh, bands at 6 k-points): 11 min on 32 vCPUs (AMD EPYC).", "HSE06 single point with band energies (46 atoms, 4 k-points, bands at 3 k-points): 4.5 min on 16 vCPUs (AMD EPYC).", "HSE06+SOC single point with band energies (46 atoms, 4 k-points, bands at 3 k-points): 26 min on 32 vCPUs (Intel Xeon).", "Together these used 21 vCPU-hours."]}}